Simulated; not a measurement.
{"formula": "Ag4Ga3Al", "space_group": "C2/m", "property": "plasma frequency and Fermi velocity", "method": {"name": "r²SCAN", "program": "The DFT code and BoltzTraP2 26.3.1", "known_error": "In our tests on 28 metals, its plasma frequencies missed the measured ones by 13% in the median and were mostly too high, most of all in the magnets Fe and FeSn, at 1.7 and 2.6 times the measured."}, "notes": ["BoltzTraP2 interpolated the bands from 9114 irreducible k-points. The sums over the Fermi surface are at 300 K, without spin–orbit coupling. The plasma frequency is Drude's, unscreened. All electrons are taken to have one mean free path λ, which isn't calculated. Correlations that make electrons heavier are left out."], "structure": {"cell": {"a": 18.598, "b": 3.008, "c": 5.031, "beta": 106.11}, "sites": [["Ag", "4i", 0.1225, 0, 0.7961], ["Ag", "4i", 0.375, 0, 0.6971], ["Ga", "2a", 0, 0, 0], ["Ga", "4i", 0.25, 0, 0.2471], ["Al", "2d", 0, 0.5, 0.5]], "relaxed_in": "r²SCAN", "starting_structure": "a calculated one from the Alexandria database"}, "values": {"plasma_frequency_eV": 7.73, "rms_fermi_velocity_1e5_m_per_s": 11.2, "resistivity_times_mean_free_path_1e-16_ohm_m2": 9.56, "lowest_plasma_frequency_eV": 6.79, "highest_plasma_frequency_eV": 8.17, "resistivity_times_mean_free_path_along_best_axis_1e-16_ohm_m2": 8.45, "resistivity_times_mean_free_path_along_worst_axis_1e-16_ohm_m2": 12.7}, "ground_state": {"method": "r²SCAN", "program": "dft", "energy_above_hull_meV_per_atom": 75, "magnetic_order": "none"}, "notes_on_the_results": {"notes": ["The plasma frequency is 8.17 eV at 3° from c, 8.15 along b and 6.79 at 3° from the normal to the bc plane, with a root mean square of 7.73. On their own k-mesh, these sums have 0.31 states per eV and atom at the Fermi level.", "The resistivity times λ is 8.45 × 10⁻¹⁶ Ω m² at 2° from c, 8.59 along b and 12.7 at 2° from the normal to the bc plane, with a harmonic mean of 9.56."]}, "run_times": {"this_property": ["r²SCAN single point with band energies, 17 runs (8 atoms, 405 k-points): from 11 s (bands at 153 k-points) to 32 s (bands at 1,302 k-points) on 16 vCPUs (AMD EPYC), summing to 5.6 min.", "BoltzTraP2, band interpolation and Boltzmann transport, 4 runs (8 atoms, 6 bands): from 10 s (153 irreducible k-points) to 66 s (3,162 irreducible k-points) on 4 vCPUs (AMD EPYC), summing to 1.8 min.", "BoltzTraP2, band interpolation and Boltzmann transport (8 atoms, 6 bands, 9,114 irreducible k-points): 5.0 min on 32 vCPUs (AMD EPYC).", "Together these used 4.2 vCPU-hours."]}}